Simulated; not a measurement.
{"formula": "ZrO2", "space_group": "P2_1/c", "property": "point defect", "of": {"defect": "interstitial O"}, "method": {"name": "HSE06 supercell at one k-point, with the atoms held where r²SCAN left them after a search in PBEsol, and corrected for its size", "program": "VASP 6.6.1, with our DFT code for the band gap and the permittivities, and pydefect 0.10.1 for the correction"}, "notes": ["Charges from +2 to −2 were calculated, in a supercell of 72 atoms whose images lie 9.6 Å apart. There, at one mean-value k-point, away from Γ, VASP relaxed 20 defect structures with PBEsol, and then, with r²SCAN, the best at each charge that the defect held. A relaxation stops, often at its first step in the second functional, once it is predicted to gain under 4 meV more in the first or 8 meV in the second, and that gain is counted. One that runs out of steps may have up to 50 meV left. The size correction (after Kumagai and Oba) uses a static permittivity of 17 to 23 by axis.", "Only its likeliest places were calculated, so a lower one may have been missed. Only the nearest neighbours are listed, so longer bonds may be left out.", "The remaining notes are on the crystal's structure and ground state.", "The gap in r²SCAN is typically 20 to 30% too narrow, by our tests."], "caution": "Some of these results are doubtful; see the notes after them.", "structure": {"cell": {"a": 5.154, "b": 5.226, "c": 5.331, "beta": 99.41}, "sites": [["Zr", "4e", 0.2239, 0.0421, 0.2903], ["O", "4e", 0.0503, 0.7573, 0.0222], ["O", "4e", 0.4311, 0.1671, 0.6554]], "relaxed_in": "r²SCAN", "starting_structure": "a calculated one from the Open Quantum Materials Database"}, "values": {"host_band_gap_eV": 5.21, "stable_charges": [2, 0, -2], "further_charges_may_be_stable": true, "transition_levels": [{"charges": "+2/0", "above_valence_band_eV": 0.94, "below_conduction_band_eV": 4.27}, {"charges": "0/-2", "above_valence_band_eV": 2.51, "below_conduction_band_eV": 2.69}]}, "ground_state": {"method": "r²SCAN", "program": "our DFT code", "energy_above_hull_meV_per_atom": 0, "magnetic_order": "none"}, "notes_on_the_results": {"notes": ["VASP then ran HSE06 on five of the defect's structures and on the perfect cell, with the atoms held. Those are the states that were stable in r²SCAN or might become so, and the hybrid hasn't tested any other charge. The valence-band top is the perfect cell's highest level, moved by r²SCAN's step from its k-point to the true top, and the gap of 5.2 eV is HSE06's by our DFT code.", "As the Fermi level rises through the gap, the defect's charge goes from +2 to 0, then −2. (+2/0) lies 0.94 eV above the valence-band top and 4.27 eV below the conduction-band bottom. It takes more than one electron at once, but there the charge +1 lies 0.04 eV higher, so near that a negative U isn't shown. (0/−2) lies 2.51 eV above the valence-band top and 2.69 eV below the conduction-band bottom. It takes more than one electron at once (negative U), and there the charge −1 lies 0.44 eV higher.", "Counting from the valence-band top, the study from r²SCAN's energies, in the same gap, has (+2/+1) at 0.85 eV; (+1/0) at 1.02 eV; (0/−2) at 2.38 eV.", "At a charge of −2, it has 3 Zr at 2.12 to 2.25 Å and 3 O at 2.35 to 2.52 Å, and one O atom has moved 1.0 Å away from it. At a charge of 0, it has 1 O at 1.50 Å, and one O atom has moved 0.8 Å away from it. At a charge of +2, it has 2 O at 1.48 to 1.55 Å.", "At a charge of +2, HSE06 leaves a force of 1.8 eV/Å, net of any in the perfect cell, on an atom, so that state might gain up to some tenths of an eV by relaxing.", "HSE06 often makes so wide a gap too narrow, by a few tenths of an eV or, in the widest, by over 2 eV, so levels may lie further from one edge or both than is given, and one just inside the true gap may be missed.", "The remaining notes are on the crystal's structure and ground state.", "The crystal's relaxation moved far from the starting structure."], "on_the_method": {"known_error": "This sort of defect wasn't checked systematically, but donors' levels deeper than 0.1 eV were 0.3 eV from measured ones on average, and anion vacancies' 0.5 eV."}}, "run_times": {"this_property": ["Our DFT code, r²SCAN single point (12 atoms, 72 k-points): 22 s on 4 vCPUs (Intel Xeon).", "Our DFT code, HSE06 single point with band energies (12 atoms, 40 k-points, bands at 3 k-points): 31 s on 16 vCPUs (AMD EPYC).", "Our DFT code, r²SCAN single point with band energies (12 atoms, 126 k-points, bands at 4 k-points): 12 s on 4 vCPUs (Intel Xeon).", "Our DFT code, r²SCAN DFPT Γ-point phonons, permittivity and Born charges with their ground state (12 atoms, 72 k-points, further k-points of its own for the field's response): 23 s on 16 vCPUs (AMD EPYC).", "pydefect, finite-size charge corrections, 22 runs: 2 to 3 s each on 4 vCPUs, summing to 61 s.", "Its runs, timed or not, include those on the perfect crystal, and the semilocal search for the defect's structures."]}}